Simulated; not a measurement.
{"formula": "BaIrZnGa2", "space_group": "P4/mmm", "property": "phonon-limited electrical resistivity", "method": {"name": "An attempt at harmonic phonons and their coupling to the electrons by linear response in PBEsol, with spin–orbit coupling", "program": "dft", "known_error": "In our tests on 16 heavy metals it gave 0.6 to 1.3 times the measured resistivities, and typically 0.85 times."}, "notes": ["The second relaxation has no spin–orbit coupling.", "It's in PBEsol since we don't run r²SCAN's linear response with spin–orbit coupling."], "values": {"resistivity_300K_microohm_cm": null}, "structure": {"cell": {"a": 4.811, "c": 4.924}, "sites": [["Ba", "1a", 0, 0, 0], ["Ir", "1d", 0.5, 0.5, 0.5], ["Zn", "1c", 0.5, 0.5, 0], ["Ga", "2e", 0, 0.5, 0.5]], "relaxed_in": "r²SCAN", "starting_structure": "a calculated one from the Open Quantum Materials Database"}, "ground_state": {"method": "r²SCAN", "program": "dft", "energy_above_hull_meV_per_atom": 0, "magnetic_order": "none"}, "notes_on_the_results": {"notes": ["No value is given. In PBEsol it has an imaginary harmonic phonon, of 3.3i meV at q = (0.5, 0.5, 0.5) in the reciprocal axes of the cell that is given. The crystal may distort, or be held by its atoms' own motion, or the functional may be wrong. A mode this small can also come from too few k-points. In that phonon, Ga has 66% of the atoms' mean square displacement and Ba 34%. That displacement is 66% in the plane of a and b and 34% along c. Of the mean square motion between Ga and its nearest neighbours (Ir), nearly all is across the bonds. There were 2 runs, in which the phonons' mesh, the k-points and the Fermi surface's mesh stood for supercells of the following widths. At 14, 29 and 86 Å, some phonons came out imaginary between the calculated wavevectors. At 17, 33 and 100 Å, a calculated phonon was imaginary, at 3.3i meV. For the linear response, the crystal was first relaxed again in PBEsol, where its volume is 1.8% smaller."]}, "run_times": {"this_property": ["PBEsol single point, 2 runs (5 atoms): 4 s (5×5×5 k-mesh) and 7 s (768 k-points) on 4 vCPUs (Intel Xeon).", "PBEsol relaxation (5 atoms, 320 k-points, 5 steps): 9 s on 4 vCPUs (Intel Xeon).", "PBEsol+SOC DFPT electron–phonon coupling with its ground state, Boltzmann resistivity and Eliashberg equations, completed despite an imaginary phonon (5 atoms, 6×6×6 k-mesh, 3×3×3 q-mesh, 18×18×18 fine k- and q-mesh): 12 min on 60 vCPUs (Intel Xeon).", "PBEsol+SOC DFPT electron–phonon coupling with its ground state, Boltzmann resistivity and Eliashberg equations, stopped early after an imaginary phonon (5 atoms, 256 k-points, 32-point q-mesh): 3.2 min on 60 vCPUs (Intel Xeon).", "Together these used 15 vCPU-hours."]}}